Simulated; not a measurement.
{"formula": "Zr3Mn8In", "space_group": "P3m1", "property": "relaxed structure and formation energy", "method": {"name": "r²SCAN", "program": "dft", "known_error": "On magnetic metals in our tests, it missed measured formation enthalpies by 0.08 eV per atom and volumes by 2% on average. Its competing phases and elements may have used any of our builds. Put on one zero, their energies agreed within 0.13 meV per atom in nine of ten, but about one magnetic run in fifty ended in another state."}, "notes": ["A learned potential took the relaxation's first steps, and DFT finished it. No distortion of lower symmetry was looked for, except any that an order of spins or orbitals brings, so the crystal may be unstable against one.", "The hull is built from a list of measured and predicted phases of these elements, in the same method. Most of those were relaxed by a learned potential and then loosely by DFT, which in a few left the potential's cell as it was.", "In our tests the cohesive energies of 22 transition metals missed by 0.4 eV per atom on average, and a compound carries its elements' errors in proportion.", "The states at the Fermi level are averaged over about 0.1 eV.", "A label such as Zr1 counts that element's sites, in the structure's order.", "Our list of phases has no other structure of this formula, so none was compared.", "A non-collinear magnetic order, of which none was calculated, may be lower.", "r²SCAN can give a metal moments that are too large, or that the real one lacks, and can choose the wrong order.", "r²SCAN's large moments on Mn made several metals' volumes over 5% too large in our tests."], "caution": "Some of these results are doubtful; see the notes after them.", "values": {"formation_energy_eV_per_atom": -0.144, "energy_above_hull_meV_per_atom": 14, "cohesive_energy_eV_per_atom": 3.92, "band_gap_eV": 0.0, "states_at_fermi_level_per_eV_per_atom": 0.67, "unenhanced_sommerfeld_coefficient_mJ_per_K2_per_mol_of_atoms": 1.58, "density_g_per_cm3": 6.94, "volume_Å3_per_atom": 16.51, "magnetic_order": "antiferromagnetic", "kind_of_order_is_decided_in_this_method": true, "net_moment_μB_per_formula_unit": 0.0, "dimensions_of_bonding": 3, "is_polar": true, "nearest_neighbours_Å": {"Mn–Mn": 2.55, "Zr–Mn": 2.98, "Zr–Zr": 2.98, "Mn–In": 3.0}, "neighbours": {"Zr1": "1 Zr at 2.98 Å, 12 Mn (6 at 3.04, 3 at 3.05 and 3 at 3.07 Å) and 3 In at 3.20 Å", "Zr2": "12 Mn (6 at 2.98, 3 at 3.07 and 3 at 3.08 Å) and 4 Zr (1 at 2.98 and 3 at 3.26 Å)", "Zr3": "12 Mn (6 at 3.00, 3 at 3.05 and 3 at 3.09 Å), 1 In at 3.07 Å and 3 Zr at 3.26 Å", "Mn1": "6 Mn (3 at 2.55 and 3 at 2.60 Å) and 6 Zr (3 at 3.08 and 3 at 3.09 Å) [icosahedron]", "Mn2": "6 Mn at 2.62 Å, 3 In at 3.06 Å and 3 Zr at 3.07 Å [icosahedron]", "Mn3": "6 Mn at 2.55 to 2.67 Å, 5 Zr (2 at 2.98, 2 at 3.04 and 1 at 3.05 Å) and 1 In at 3.00 Å [icosahedron]", "Mn4": "6 Mn at 2.55 to 2.68 Å, 4 Zr (2 at 3.00, 1 at 3.05 and 1 at 3.07 Å) and 2 In at 3.08 Å [icosahedron]", "In": "12 Mn (3 at 3.00, 3 at 3.06 and 6 at 3.08 Å) and 4 Zr (1 at 3.07 and 3 at 3.20 Å)"}, "lowest_mixture_of_other_formulas": [{"formula": "ZrMn2", "space_group": "P6_3/mmc", "share_of_atoms": 0.583, "formation_energy_eV_per_atom": -0.171, "structure_is_from": "the Materials Project"}, {"formula": "Mn", "share_of_atoms": 0.278}, {"formula": "Zr2In3", "space_group": "P4/m", "share_of_atoms": 0.139, "formation_energy_eV_per_atom": -0.42, "structure_is_from": "Alexandria"}], "energy_above_that_mixture_meV_per_atom": 14}, "structure": {"cell": {"a": 5.235, "c": 8.35}, "sites": [["Zr", "1a", 0, 0, 0], ["Zr", "1a", 0, 0, 0.3575], ["Zr", "1b", "1/3", "2/3", 0.505], ["Mn", "1c", "2/3", "1/3", 0.4296], ["Mn", "1c", "2/3", "1/3", 0.9325], ["Mn", "3d", 0.4966, 0.5034, 0.186], ["Mn", "3d", 0.8376, 0.1624, 0.6796], ["In", "1b", "1/3", "2/3", 0.8729]], "relaxed_in": "r²SCAN", "before_relaxation": {"source": "a calculated one, made by putting other elements into a structure from the Materials Project or the Crystallography Open Database and relaxing it with the learned potential PET-OMat", "space_group": "P3m1", "cell": {"a": 4.922, "c": 8.136}, "sites": [["Zr", "1a", 0, 0, 0], ["Zr", "1a", 0, 0, 0.374], ["Zr", "1b", "1/3", "2/3", 0.5083], ["Mn", "1c", "2/3", "1/3", 0.4341], ["Mn", "1c", "2/3", "1/3", 0.9389], ["Mn", "3d", 0.4949, 0.5051, 0.1895], ["Mn", "3d", 0.8372, 0.1628, 0.6892], ["In", "1b", "1/3", "2/3", 0.8777]]}}, "notes_on_the_results": {"notes": ["The formation energy is relative to ω-Zr (lower in r²SCAN than its usual form), antiferromagnetic δ-Mn (lower in r²SCAN than its usual form) and tetragonal In.", "The relaxed crystal is itself among the listed phases, one built by analogy with a form of Zr₃Mn₈Al.", "In its magnetic order, a distortion strains the crystal by up to 1.2% and shifts atoms by up to 0.08 Å, which is averaged out in the structure that is given."]}, "run_times": {"relaxation_and_ground_state": ["The learned potential PET-OMat, first guess at the structure, which DFT may not use (12 atoms): 8 s on 4 vCPUs (AMD EPYC).", "r²SCAN single point (12 atoms, 75 k-points, spin-polarised): 4.3 min on 4 vCPUs (AMD EPYC).", "r²SCAN relaxation, with its SCF unconverged (12 atoms, 288 k-points, spin-polarised): 2.2 min on 16 vCPUs (AMD EPYC).", "r²SCAN relaxation (12 atoms, 288 k-points, spin-polarised, 10 steps): 16 min on 16 vCPUs (AMD EPYC).", "r²SCAN relaxation, 7 runs (spin-polarised): from 17 s (12 atoms, 240 k-points, 3 steps) to 67 s (24 atoms, 90 k-points, 7 steps) on 16 vCPUs (AMD EPYC), summing to 6.0 min.", "r²SCAN single point, 54 runs (spin-polarised): from 10 s (24 atoms, 144 k-points, light settings) to 61 s (24 atoms, 216 k-points) on 16 vCPUs, summing to 22 min.", "r²SCAN single point with band energies (24 atoms, 216 k-points, bands at 154 k-points, spin-polarised): 2.6 min on 16 vCPUs (AMD EPYC).", "Together these used 13 vCPU-hours."]}}